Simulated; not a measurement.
{"formula": "CdMnCrS4", "space_group": "Imma", "property": "relaxed structure and formation energy", "method": {"name": "r²SCAN", "program": "dft", "known_error": "On magnetic metals in our tests, it missed measured formation enthalpies by 0.08 eV per atom and volumes by 2% on average. Its competing phases and elements may have used any of our builds. Put on one zero, their energies agreed within 0.13 meV per atom in nine of ten, but about one magnetic run in fifty ended in another state."}, "notes": ["A learned potential took the relaxation's first steps, and DFT finished it. No distortion of lower symmetry was looked for, except any that an order of spins or orbitals brings, so the crystal may be unstable against one.", "The hull is built from a list of measured and predicted phases of these elements, in the same method. Most of those were relaxed by a learned potential and then loosely by DFT, which in a few left the potential's cell as it was.", "In our tests the cohesive energies of 22 transition metals missed by 0.4 eV per atom on average, and a compound carries its elements' errors in proportion.", "The states at the Fermi level are averaged over about 0.1 eV.", "A label such as S1 counts that element's sites, in the structure's order.", "Our list of phases has no other structure of this formula, so none was compared.", "Without a U, r²SCAN can turn an insulating sulfide or selenide with moments into a metal, as r²SCAN did GaV₄S₈ in our tests, though most such metals had no gap in HSE06 either.", "r²SCAN can give a metal moments that are too large, or that the real one lacks, and can choose the wrong order."], "values": {"formation_energy_eV_per_atom": -0.923, "energy_above_hull_meV_per_atom": 30, "cohesive_energy_eV_per_atom": 3.72, "band_gap_eV": 0.0, "states_at_fermi_level_per_eV_per_atom": 0.26, "unenhanced_sommerfeld_coefficient_mJ_per_K2_per_mol_of_atoms": 0.62, "density_g_per_cm3": 4.17, "volume_Å3_per_atom": 19.79, "magnetic_order": "ferromagnetic", "kind_of_order_is_decided_in_this_method": true, "net_moment_μB_per_formula_unit": 7.0, "dimensions_of_bonding": 3, "is_polar": false, "nearest_neighbours_Å": {"Cr–S": 2.42, "Mn–S": 2.44, "Cd–S": 2.5}, "neighbours": {"Cd": "4 S at 2.50 Å [CdS₄ tetrahedron]", "Mn": "6 S (4 at 2.44 and 2 at 2.53 Å) [MnS₆ octahedron, angles 81 to 99°]", "Cr": "6 S at 2.42 Å [CrS₆ octahedron, angles 83 to 97°]", "S1": "1 Cr at 2.42 Å, 2 Mn at 2.44 Å and 1 Cd at 2.50 Å", "S2": "2 Cr at 2.42 Å, 1 Cd at 2.50 Å and 1 Mn at 2.53 Å"}, "shortest_distances_of_other_pairs_Å": {"Mn–Mn": 3.62, "Cr–Cr": 3.63, "Mn–Cr": 3.67}, "lowest_mixture_of_other_formulas": [{"formula": "MnCr2S4", "space_group": "Fd-3m", "share_of_atoms": 0.5, "formation_energy_eV_per_atom": -1.108, "structure_is_from": "the Materials Project"}, {"formula": "CdS", "space_group": "P6_3mc", "share_of_atoms": 0.286, "formation_energy_eV_per_atom": -0.81, "structure_is_from": "the Materials Project"}, {"formula": "MnS2", "space_group": "P-3m1", "share_of_atoms": 0.214, "formation_energy_eV_per_atom": -0.782, "structure_is_by_analogy": true}], "energy_above_that_mixture_meV_per_atom": 30}, "structure": {"cell": {"a": 7.249, "b": 7.267, "c": 10.519}, "sites": [["Cd", "4e", 0, 0.25, 0.6291], ["Mn", "4c", 0.25, 0.25, 0.25], ["Cr", "4a", 0, 0, 0], ["S", "8h", 0, 0.0271, 0.2296], ["S", "8i", 0.221, 0.25, 0.0105]], "relaxed_in": "r²SCAN", "before_relaxation": {"source": "a calculated one from the Alexandria database", "space_group": "Imma", "cell": {"a": 7.283, "b": 7.321, "c": 10.469}, "sites": [["Cd", "4e", 0, 0.25, 0.629], ["Mn", "4c", 0.25, 0.25, 0.25], ["Cr", "4a", 0, 0, 0], ["S", "8h", 0, 0.0294, 0.2303], ["S", "8i", 0.2183, 0.25, 0.0124]]}}, "notes_on_the_results": {"notes": ["Through its 4 S, Cd shares corners with 6 Mn and 6 Cr. Through its 6 S, Mn shares edges with 2 Mn and 4 Cr, and corners with 6 Cd. Through its 6 S, Cr shares edges with 4 Mn and 2 Cr, and corners with 6 Cd.", "The formation energy is relative to hcp Cd, antiferromagnetic δ-Mn (lower in r²SCAN than its usual form), antiferromagnetic bcc Cr and orthorhombic S₈.", "It has no gap, as the valence and conduction bands overlap, by at least 0.67 eV."]}, "run_times": {"relaxation_and_ground_state": ["The learned potential PET-OMat, first guess at the structure, which DFT may not use (14 atoms): 9 s on 4 vCPUs (Intel Xeon).", "r²SCAN single point (14 atoms, 48 k-points, spin-polarised): 45 s on 4 vCPUs (Intel Xeon).", "r²SCAN single point, 15 runs (spin-polarised): from 13 s (14 atoms, 180 k-points, light settings) to 53 s (28 atoms, 108 k-points, light settings) on 16 vCPUs (Intel Xeon), summing to 7.7 min.", "r²SCAN relaxation, 3 runs (spin-polarised): from 24 s (14 atoms, 5×5×5 k-mesh, 7 steps) to 2.1 min (28 atoms, 72 k-points, 8 steps) on 16 vCPUs (Intel Xeon), summing to 3.1 min.", "r²SCAN single point with band energies, 3 runs (14 atoms, 300 k-points, spin-polarised): from 29 s (bands at 15 k-points) to 55 s (bands at 153 k-points) on 16 vCPUs (Intel Xeon), summing to 1.9 min.", "Together these used 3.4 vCPU-hours."]}}